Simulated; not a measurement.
{"formula": "Ca2SiO4", "space_group": "P2_1/c", "property": "point defect", "of": {"defect": "Cl on O's site", "site": ["O", "4e", 0.1499, 0.1679, 0.1375]}, "method": {"name": "HSE06 supercell at one k-point, with the atoms held where r²SCAN left them after a search in PBEsol, and corrected for its size", "program": "VASP 6.6.1, with our DFT code for the band gap and the permittivities, and pydefect 0.10.1 for the correction", "known_error": "Twenty donors' levels were 0.13 eV from measured ones on average, but the eight deeper than 0.1 eV were 0.3 off and the worst 1.2."}, "notes": ["Only the nearest neighbours are listed, so longer bonds may be left out.", "The remaining notes are on the crystal's structure and ground state.", "A real form can lie above another if it is made at high pressure or temperature. DFT can also misrank two forms, as r²SCAN puts rutile above anatase, and hcp Co above bcc.", "The gap in r²SCAN is typically 20 to 30% too narrow, by our tests."], "caution": "Some of these results are doubtful; see the notes after them.", "values": {"host_band_gap_eV": 6.64, "stable_charges": null, "transition_levels": [{"charges": "+1/-1", "above_valence_band_eV": null, "below_conduction_band_eV": null}]}, "structure": {"cell": {"a": 5.505, "b": 6.738, "c": 10.387, "beta": 117.03}, "sites": [["Ca", "4e", 0.017, 0.0023, 0.2985], ["Ca", "4e", 0.2952, 0.6562, 0.5688], ["Si", "4e", 0.3494, 0.2184, 0.5817], ["O", "4e", 0.1499, 0.1679, 0.1375], ["O", "4e", 0.2752, 0.1704, 0.9271], ["O", "4e", 0.2755, 0.5138, 0.0583], ["O", "4e", 0.3287, 0.7501, 0.3066]], "relaxed_in": "r²SCAN", "starting_structure": "a measured one from the Crystallography Open Database"}, "ground_state": {"method": "r²SCAN", "program": "our DFT code", "energy_above_hull_meV_per_atom": 14, "magnetic_order": "none"}, "notes_on_the_results": {"notes": ["Charges from +1 to −1 were calculated, in a supercell of 112 atoms whose images lie 11.5 Å apart. There, at one mean-value k-point, away from Γ, VASP relaxed ten defect structures with PBEsol, and then, with r²SCAN, the best at each charge that the defect held. A relaxation stops, often at its first step in the second functional, once it is predicted to gain under 4 meV more in the first or 8 meV in the second, and that gain is counted. One that runs out of steps may have up to 50 meV left. The size correction (after Kumagai and Oba) uses a static permittivity of 11.0 to 13.6 by axis. Of three sites it is on the one that is lowest at a charge of +1, by 0.94 and 1.07 eV in PBEsol. Its other charges were started only there, and on another site its levels may differ. Of the four sites that O has, only three were calculated.", "VASP then ran HSE06 on two of the defect's structures and on the perfect cell, with the atoms held. Those are the states that were stable in r²SCAN or might become so, and the hybrid hasn't tested any other charge. The valence-band top is the perfect cell's highest level, moved by r²SCAN's step from its k-point to the true top, and the gap of 6.6 eV is HSE06's by our DFT code.", "As the Fermi level rises through the gap, the defect's charge seems to go from +1 to −1. (+1/−1) isn't settled: at a charge of 0, the search for a trapped electron found only one that has at most a quarter of its orbital on any one atom, and whose depth this method can't give. Such a carrier can still be a small polaron that one atom shares with its neighbours. By r²SCAN or r²SCAN+rVV10, with the self-interaction taken out, most that we examined had over two thirds of their orbital on seven atoms. Whatever that state's energy, the charges +1 and −1 cross 5.62 eV above the valence-band top and 1.03 eV below the conduction-band bottom, so the donor level is at least that deep. The charge of −1 may not be stable at all, since the state at a charge of 0 may lie lower.", "Counting from the valence-band top, the study from r²SCAN's energies, in the same gap, has (+1/−1) unsettled at 5.56 eV. Not all of that study's levels are settled.", "At a charge of +1, it has 4 Ca at 2.56 to 2.71 Å, 1 Si at 2.73 Å and 5 O at 2.89 to 3.02 Å, where O had 1 Si at 1.64 Å, 4 Ca at 2.39 to 2.63 Å and 5 O at 2.57 to 3.00 Å, and one Si atom has moved 1.0 Å away from the defect's site. At a charge of −1, it has 4 Ca at 2.53 to 2.70 Å, 5 O at 2.83 to 2.99 Å and 1 Si at 2.89 Å, where O had 1 Si at 1.64 Å, 4 Ca at 2.39 to 2.63 Å and 5 O at 2.57 to 3.00 Å, and one O atom has moved 1.1 Å away from the defect's site.", "HSE06 often makes so wide a gap too narrow, by a few tenths of an eV or, in the widest, by over 2 eV, so levels may lie further from one edge or both than is given, and one just inside the true gap may be missed.", "The remaining notes are on the crystal's structure and ground state.", "The crystal lies 14 meV per atom above another structure of this formula, a measured one (COD 9014595) in space group Pnma."]}, "run_times": {"this_property": ["Our DFT code, r²SCAN single point (28 atoms, 30 k-points): 12 s on 4 vCPUs (AMD EPYC).", "Our DFT code, HSE06 single point (28 atoms, 18 k-points): 55 s on 16 vCPUs (AMD EPYC).", "Our DFT code, r²SCAN single point with band energies (28 atoms, 72 k-points, bands at 4 k-points): 8 s on 16 vCPUs (AMD EPYC).", "Our DFT code, r²SCAN DFPT Γ-point phonons, permittivity and Born charges with their ground state (28 atoms, 30 k-points, further k-points of its own for the field's response): 61 s on 16 vCPUs (AMD EPYC).", "pydefect, finite-size charge corrections, 16 runs: 2 to 4 s each on 4 vCPUs, summing to 42 s.", "Its runs, timed or not, include those on the perfect crystal, and the semilocal search for the defect's structures."]}}